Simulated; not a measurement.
{"formula": "La2N2Se", "space_group": "C2/c", "property": "lattice thermal conductivity", "of": {"temperature_K": 600}, "method": {"name": "the phonons' Boltzmann equation with three-phonon, four-phonon and isotope scattering, and wave-like tunnelling between branches, on forces from r²SCAN", "program": "The DFT code, phono3py 4.13 and FourPhonon 1.3, with our own scripts for the force constants", "known_error": "In our test of r²SCAN near 300 K on 7 crystals with such strongly damped phonons, it was typically a factor of 1.4 from the measured value, and mostly too low."}, "notes": ["The crystal is taken as perfectly ordered, and any mixing of its elements on one kind of site, as in a solid solution, would usually lower the conductivity, and greatly if their masses differ widely.", "The conductivity is a mean over directions, for the perfect lattice as it is at 0 K, whether or not that survives to this temperature.", "The force constants were fitted to the forces in 142 randomly displaced supercells, with Born charges found by perturbation theory with r²SCAN.", "The strongest bonds set the cubic forces' share, which says little of a loosely held atom.", "The carriers' medians are weighted by the heat that each mode carries, and that of the free path needn't be the product of the other two. These medians follow whichever modes still carry the heat, so more scattering can raise them.", "Branches are counted from the lowest at each wavevector.", "The phonons' mesh has 1,170 wavevectors, and a listed mode's share of the heat is that of all its equivalent wavevectors together. The modes nearest Γ also stand for the longer waves that the mesh misses, so their shares, and those of the lowest frequencies, depend on the mesh. The four-phonon rates are sampled at random, so the lifetime and share of a mode that is scattered mostly that way can be far off.", "Tunnelling between branches is in the conductivity, and is left out of the shares of the heat and of the medians.", "Wavevectors q are in the reciprocal axes of the conventional cell."], "caution": "Some of these results are doubtful; see the notes after them.", "values": {"conductivity_W_per_m_K": 1.6, "conductivity_by_axis_W_per_m_K": {"a": 1.6, "b": 1.6, "c": 1.6}, "principal_conductivities_W_per_m_K": [1.5, 1.6, 1.8], "isotopically_pure_conductivity_W_per_m_K": 1.6, "conductivity_in_100_nm_grains_W_per_m_K": 1.4, "conductivity_by_axis_within_one_100_nm_grain_W_per_m_K": {"a": 1.3, "b": 1.4, "c": 1.4}, "frequency_below_which_heat_is_carried_in_100_nm_grains_cm-1": {"50%": 63, "90%": 253}, "percent_of_heat_by_the_lowest_three_branches_in_100_nm_grains": 58, "lattice_thermal_diffusivity_mm2_per_s": 0.83, "isochoric_heat_capacity_MJ_per_m3_K": 1.95, "heat_carriers": {"median_free_path_nm": 10, "median_speed_km_per_s": 2.4, "median_lifetime_ps": 3.7, "percent_of_heat_capacity_that_carries_half_the_heat": 1.3}, "frequency_below_which_heat_is_carried_cm-1": {"50%": 55, "90%": 205}, "percent_of_heat_by_frequency_cm-1": {"0 to 50": 45, "50 to 100": 27, "100 to 150": 15, "150 to 200": 3, "200 to 250": 2, "250 to 300": 1, "300 to 350": 3, "350 to 400": 2, "over 400": 3}, "percent_of_heat_by_branch": {"1": 25, "2": 19, "3": 21, "4": 2, "5": 5, "6": 3, "7 to 30": 26}, "modes_that_carry_the_most_heat": [{"branch": 3, "at": "q = (1/5, 0, 0)", "equivalent_wavevectors": 2, "frequency_cm-1": 24, "speed_km_per_s": 5.0, "lifetime_ps": 38, "percent_of_heat": 3.6}, {"branch": 3, "at": "q = (0, 0, 1/9)", "equivalent_wavevectors": 2, "frequency_cm-1": 28, "speed_km_per_s": 5.2, "lifetime_ps": 15, "percent_of_heat": 1.9}, {"branch": 1, "at": "q = (1/5, 1/13, 0)", "equivalent_wavevectors": 4, "frequency_cm-1": 19, "speed_km_per_s": 2.6, "lifetime_ps": 24, "percent_of_heat": 1.4}, {"branch": 3, "at": "q = (0, 1/13, 1/9)", "equivalent_wavevectors": 4, "frequency_cm-1": 38, "speed_km_per_s": 4.5, "lifetime_ps": 7.7, "percent_of_heat": 1.3}, {"branch": 1, "at": "q = (0, 1/13, 0)", "equivalent_wavevectors": 2, "frequency_cm-1": 15, "speed_km_per_s": 2.5, "lifetime_ps": 34, "percent_of_heat": 1.2}, {"branch": 3, "at": "q = (1/5, 0, −1/9)", "equivalent_wavevectors": 2, "frequency_cm-1": 30, "speed_km_per_s": 4.5, "lifetime_ps": 13, "percent_of_heat": 1.2}, {"branch": 3, "at": "q = (0, 1/13, 0)", "equivalent_wavevectors": 2, "frequency_cm-1": 27, "speed_km_per_s": 4.4, "lifetime_ps": 10, "percent_of_heat": 1.1}, {"branch": 1, "at": "q = (1/5, 1/13, −1/9)", "equivalent_wavevectors": 4, "frequency_cm-1": 21, "speed_km_per_s": 2.3, "lifetime_ps": 24, "percent_of_heat": 1.1}], "heat_capacity_weighted_anharmonic_linewidth_percent_of_frequency": 4.9, "cubic_forces_at_classical_thermal_displacements_percent_of_harmonic": 23, "four_phonon_percent_of_heat_carrying_phonons_scattering": 16, "tunnelling_percent_of_conductivity": 14}, "structure": {"cell": {"a": 14.236, "b": 4.257, "c": 6.76, "beta": 100.94}, "sites": [["La", "8f", 0.1474, 0.2162, 0.148], ["N", "8f", 0.2226, 0.3677, 0.5305], ["Se", "4e", 0, 0.7237, 0.25]], "relaxed_in": "r²SCAN", "starting_structure": "a calculated one from the Alexandria database"}, "ground_state": {"method": "r²SCAN", "program": "dft", "energy_above_hull_meV_per_atom": 0, "magnetic_order": "none"}, "notes_on_the_results": {"notes": ["The direction of the lowest principal value lies 37° from a.", "The conductivity would be 20% higher without four-phonon scattering, and 1% lower in the relaxation-time approximation.", "Our own correction for the longest sound waves, which phono3py's mesh samples poorly, gives 8% of the conductivity.", "The grains' walls are taken to scatter every phonon. The conductivity in grains includes 0.24 W/(m K) of tunnelling, which was calculated again with the walls' scattering added to the modes' widths. The values by axis within one grain include tunnelling.", "Tunnelling isn't calculated again for the mean values without four-phonon scattering and with one isotope of each element, but is held at 0.23 W/(m K).", "By the fitted force constants, the lowest optical mode at Γ is 81 cm⁻¹, with 94% of its kinetic energy on La; and the lowest mode of the waves that double the cell, at the zone-boundary point q = (1, 0, 0), is 55 cm⁻¹, moving the atoms mostly along b, with 93% of its kinetic energy on La. A mode can be low because its atoms are heavy, so these shares needn't show which atom is held most loosely.", "At 600 K its phonons are strongly damped. Heat then also shifts their frequencies, which is left out, and can change the value by a third or more.", "A separate calculation of its harmonic spectrum, by frozen waves, found no imaginary mode at its own wavevectors.", "The remaining notes are on the crystal's structure and ground state.", "At its size, the gap in r²SCAN is typically 20 to 40% too narrow, by our tests, and can be under half the real one."]}, "run_times": {"this_property": ["Drawing of randomly displaced supercells: 1 s on 4 vCPUs (AMD EPYC).", "r²SCAN single point, 96 runs: from 10 s (50 atoms, 6 k-points) to 42 s (50 atoms, 3×3×3 k-mesh) on 16 vCPUs, summing to 25 min.", "r²SCAN single point, 50 runs: from 17 s (30 atoms, 2×2×2 k-mesh) to 39 s (40 atoms, 2×2×2 k-mesh) on 4 vCPUs (AMD EPYC), summing to 24 min.", "r²SCAN DFPT permittivity and Born charges with their ground state (10 atoms, 135 k-points, further k-points of its own for the field's response): 48 s on 16 vCPUs (AMD EPYC).", "phono3py and FourPhonon, phonon Boltzmann transport with three-phonon scattering and randomly sampled four-phonon processes, after a fit of force constants to given forces (10 atoms, 1,170 three-phonon q-points): 5.8 min on 16 vCPUs (Intel Xeon).", "Together these used 10 vCPU-hours."]}}